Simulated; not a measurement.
{"formula": "GeTa2O6", "space_group": "Cc", "property": "point defect", "of": {"defect": "Ge vacancy"}, "method": {"name": "HSE06 supercell at one k-point, with the atoms held where r²SCAN left them after a search in PBEsol, and corrected for its size", "program": "VASP 6.6.1, with our DFT code for the band gap and the permittivities, and pydefect 0.10.1 for the correction", "known_error": "This sort of defect wasn't checked systematically, but donors' levels deeper than 0.1 eV were 0.3 eV from measured ones on average, and anion vacancies' 0.5 eV; it binds localised holes less deeply than our study in r²SCAN, by up to 2 eV in the widest gaps."}, "notes": ["Charges from +2 to −2 were calculated, in a supercell of 72 atoms whose images lie 10.4 Å apart. There, at one mean-value k-point, away from Γ, VASP relaxed 34 defect structures with PBEsol, and then, with r²SCAN, the best at each charge that the defect held. A relaxation stops, often at its first step in the second functional, once it is predicted to gain under 4 meV more in the first or 8 meV in the second, and that gain is counted. One that runs out of steps may have up to 50 meV left. The size correction (after Kumagai and Oba) uses a static permittivity of 20 to 45 by axis.", "At a charge of 0 or above, the vacancy's holes can bond the anions around it in many ways. So further starting structures brought those anions together, or moved one towards the empty site. The most promising new structures, if any, were also relaxed in r²SCAN, and count where it finds them clearly lower. A still lower one isn't ruled out.", "The remaining notes are on the crystal's structure and ground state.", "The gap in r²SCAN is typically 20 to 30% too narrow, by our tests."], "caution": "Some of these results are doubtful; see the notes after them.", "structure": {"cell": {"a": 16.9, "b": 4.856, "c": 5.547, "beta": 90.03}, "sites": [["Ge", "4a", 0, 0.1912, 0], ["Ta", "4a", 0.1637, 0.2474, 0.3718], ["Ta", "4a", 0.3268, 0.2544, 0.0341], ["O", "4a", 0.0618, 0.0775, 0.2991], ["O", "4a", 0.1348, 0.4578, 0.6354], ["O", "4a", 0.2103, 0.0627, 0.0495], ["O", "4a", 0.2738, 0.436, 0.3448], ["O", "4a", 0.3502, 0.044, 0.7607], ["O", "4a", 0.4235, 0.4244, 0.0804]], "relaxed_in": "r²SCAN", "starting_structure": "a guess, made by putting other elements into another crystal's structure, and relaxing or resizing it with learned potentials"}, "values": {"host_band_gap_eV": 3.3, "stable_charges": null, "transition_levels": [{"charges": "+2/0", "above_valence_band_eV": null, "below_conduction_band_eV": null}, {"charges": "0/-1", "above_valence_band_eV": 0.91, "below_conduction_band_eV": 2.39}, {"charges": "-1/-2", "above_valence_band_eV": 0.99, "below_conduction_band_eV": 2.31}]}, "ground_state": {"method": "r²SCAN", "program": "our DFT code", "energy_above_hull_meV_per_atom": 18, "magnetic_order": "none"}, "notes_on_the_results": {"notes": ["VASP then ran HSE06 on five of the defect's structures and on the perfect cell, with the atoms held. Those are the states that were stable in r²SCAN or might become so, and the hybrid hasn't tested any other charge. The valence-band top is the perfect cell's highest level, moved by r²SCAN's step from its k-point to the true top, and the gap of 3.3 eV is HSE06's by our DFT code. These values leave out spin–orbit coupling, which narrows the ground state's gap by 0.05 eV.", "As the Fermi level rises through the gap, the defect's charge seems to go from +2 to 0, then −1, then −2. (+2/0) isn't settled: at a charge of +1, its electron might trap itself in so polar a crystal, and no distortion that would trap it was calculated. Whatever that state's energy, the charges +2 and 0 cross 0.77 eV above the valence-band top and 2.53 eV below the conduction-band bottom. The charge of 0 may not be stable at all, since the state at a charge of +1 may lie lower. (0/−1) lies 0.91 eV above the valence-band top and 2.39 eV below the conduction-band bottom. (−1/−2) lies 0.99 eV above the valence-band top and 2.31 eV below the conduction-band bottom.", "Counting from the valence-band top, the study from r²SCAN's energies, in the same gap, has (+2/−1) unsettled at 0.62 eV; (−1/−2) at 1.23 eV. That study's energy at a charge of −1 isn't plain r²SCAN's, whose self-interaction tends to spread a carrier. The trapped hole's energy is taken from its orbital, as calculated in the same structure without that carrier.", "At a charge of −2, its 3 nearest O (at first 1.88 to 2.04 Å away) move about 0.15 Å outwards. At a charge of −1, with one unpaired electron and 52% of the atoms' spin on one Ge, its 3 nearest O (at first 1.88 to 2.04 Å away) move about 0.1 Å outwards. At a charge of 0, its 3 nearest O (at first 1.88 to 2.04 Å away) move by up to 0.5 Å outwards. At a charge of +2, its 3 nearest O (at first 1.88 to 2.04 Å away) move by up to 0.5 Å outwards.", "At a charge of −1, HSE06 leaves a force of 0.9 eV/Å, net of any in the perfect cell, on an atom, so that state might gain up to some tenths of an eV by relaxing. With self-interaction taken out, the study in r²SCAN traps a hole 1.23 eV from the valence-band top, at a charge of −1. Methods can differ by half an eV or more on such a carrier, even on one structure.", "The charge −1 is stable by only 0.04 eV, which is within this method's error, so it may not be stable at all. In such a compound of Ta, HSE06's gap may be too wide as well as too narrow, and the levels' depths err with it."]}, "run_times": {"this_property": ["Our DFT code, r²SCAN single point (18 atoms, 36 k-points): 17 s on 4 vCPUs (Intel Xeon).", "Our DFT code, HSE06 single point with band energies (18 atoms, 36 k-points, bands at 3 k-points): 93 s on 16 vCPUs (Intel Xeon).", "Our DFT code, r²SCAN single point with band energies (18 atoms, 100 k-points, bands at 4 k-points): 64 s on 4 vCPUs (Intel Xeon).", "Our DFT code, r²SCAN DFPT Γ-point phonons, permittivity and Born charges with their ground state (18 atoms, 72 k-points, further k-points of its own for the field's response): 71 s on 16 vCPUs (AMD EPYC).", "pydefect, finite-size charge corrections, 39 runs: 1 to 4 s each on 4 vCPUs, summing to 91 s.", "Its runs, timed or not, include those on the perfect crystal, and the semilocal search for the defect's structures."]}}